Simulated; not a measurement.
{"formula": "Sr5Cr3O12F", "space_group": "P6_3", "property": "electric field gradients and quadrupole couplings", "method": {"name": "r²SCAN+U (U = 1 eV on Cr)", "program": "dft", "known_error": "In our tests on 74 crystals, none a known magnet or with a U, 83 quadrupole couplings lay typically 10% from the measured ones, but small ones can be far off, and in four salts with nearly degenerate d orbitals Fe's Mössbauer splittings were mostly 1.6 to 3 times too large."}, "notes": ["The gradients are for atoms at rest. Vzz is the tensor's principal value of largest size. A coupling is the size of eQVzz/h, for the isotope's tabulated quadrupole moment Q (Stone, IAEA, INDC(NDS)-0833, 2021). A site's number counts its element's sites in the structure's order.", "The gradients are those of the magnetic state, whose order, uneven filling of the orbitals or slight distortion can give a site a gradient or an asymmetry that the structure's symmetry forbids. Where it makes a site's atoms differ, the largest is given. An NQR line leaves out the hyperfine field of that order, which would split it.", "The remaining notes are on the crystal's structure and ground state.", "r²SCAN+U can choose the wrong magnetic order, or give one to a crystal that really has none.", "With a U, an order of the d orbitals can distort a crystal far more than it really does."], "caution": "Some of these results are doubtful; see the notes after them.", "values": {"sites": {"Sr1": {"Vzz_1e21_V_per_m2": -5.82, "asymmetry": 0.0, "isotope": "87Sr", "quadrupole_coupling_size_MHz": 42.9, "highest_NQR_line_MHz": 7.15}, "Sr2": {"Vzz_1e21_V_per_m2": -7.13, "asymmetry": 0.0, "isotope": "87Sr", "quadrupole_coupling_size_MHz": 52.6, "highest_NQR_line_MHz": 8.76}, "Sr3": {"Vzz_1e21_V_per_m2": -2.45, "asymmetry": 0.97, "isotope": "87Sr", "quadrupole_coupling_size_MHz": 18.1, "highest_NQR_line_MHz": 2.77}, "Cr": {"Vzz_1e21_V_per_m2": 9.05, "asymmetry": 0.45, "isotope": "53Cr", "quadrupole_coupling_size_MHz": 32.8, "highest_NQR_line_MHz": 17.0}, "O1": {"Vzz_1e21_V_per_m2": -4.33, "asymmetry": 0.79, "Vzz_axis": "at 88° to its shortest bond (to Cr)", "isotope": "17O", "quadrupole_coupling_size_MHz": 2.68, "highest_NQR_line_MHz": 0.734}, "O2": {"Vzz_1e21_V_per_m2": -5.01, "asymmetry": 0.45, "Vzz_axis": "at 88° to its shortest bond (to Cr)", "isotope": "17O", "quadrupole_coupling_size_MHz": 3.1, "highest_NQR_line_MHz": 0.897}, "O3": {"Vzz_1e21_V_per_m2": -4.12, "asymmetry": 0.89, "Vzz_axis": "at 87° to its shortest bond (to Cr)", "isotope": "17O", "quadrupole_coupling_size_MHz": 2.55, "highest_NQR_line_MHz": 0.687}, "O4": {"Vzz_1e21_V_per_m2": -3.52, "asymmetry": 0.99, "isotope": "17O", "quadrupole_coupling_size_MHz": 2.18, "highest_NQR_line_MHz": 0.578}, "F": {"Vzz_1e21_V_per_m2": -0.91, "asymmetry": 0.0}}}, "structure": {"cell": {"a": 9.953, "c": 7.435}, "sites": [["Sr", "2b", "1/3", "2/3", 0], ["Sr", "2b", "1/3", "2/3", 0.5], ["Sr", "6c", 0.0095, 0.2496, 0.2525], ["Cr", "6c", 0.0303, 0.3993, 0.7533], ["O", "6c", 0.0859, 0.3355, 0.5723], ["O", "6c", 0.0965, 0.3513, 0.9376], ["O", "6c", 0.1277, 0.5967, 0.7479], ["O", "6c", 0.1663, 0.6869, 0.2521], ["F", "2a", 0, 0, 0.2683]], "relaxed_in": "r²SCAN+U (U = 1 eV on Cr)", "starting_structure": "a calculated one from the Materials Project"}, "ground_state": {"method": "r²SCAN+U", "program": "dft", "energy_above_hull_meV_per_atom": 0, "magnetic_order": "ferromagnetic", "kind_of_order_is_decided_in_this_method": false}, "notes_on_the_results": {"notes": ["By Löwdin's projections, O1's p orbital along the axis of Vzz holds 1.71 electrons, and the two across it 1.57 each on average; O2's p orbital along the axis of Vzz holds 1.71 electrons, and the two across it 1.56 each on average; O3's p orbital along the axis of Vzz holds 1.71 electrons, and the two across it 1.58 each on average. These counts move charge from anions to cations, so they compare only between sites with like neighbours, and to about 0.03 electron. In our tests an imbalance of under 0.2 electron followed the gradient poorly.", "Where the asymmetry is near 1, Vzz's sign and axis say little.", "The remaining notes are on the crystal's structure and ground state.", "The crystal's relaxation moved far from the starting structure.", "The crystal's relaxation began in space group P6_3/m with 42 atoms in the primitive cell, and didn't keep that symmetry.", "The magnetic order is undecided, since the lowest states are too close to rank with confidence.", "The gap depends on the order: in r²SCAN+U and on the same k-points, another state, with opposed spins and no net moment, has a gap that is 0.11 eV wider.", "The electrons with a U may settle in several states, and this is the lowest that a search found in this cell.", "In our tests on oxides of tetravalent or pentavalent Cr, so narrow a gap in r²SCAN with a U was typically a quarter of HSE06's. So it may be several times too narrow, though the only one that we could set against measurement was too wide."]}, "run_times": {"this_property": ["r²SCAN+U single point with electric field gradients (42 atoms, 72 k-points, spin-polarised): 4.2 min on 16 vCPUs (Intel Xeon).", "r²SCAN+U single point (42 atoms, 72 k-points, spin-polarised): 3.9 min on 16 vCPUs (Intel Xeon).", "Together these used 2.2 vCPU-hours."]}}